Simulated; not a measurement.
{"formula": "Sr2PtZn6", "space_group": "P-3m1", "property": "relaxed structure and formation energy", "method": {"name": "r²SCAN", "program": "dft", "known_error": "On alloys and other crystals with few anions or none in our tests, it missed measured formation enthalpies by 0.05 eV per atom and volumes by 1.5% on average. Its competing phases and elements may have used any of our builds. Put on one zero, their energies agreed within 0.13 meV per atom in nine of ten, but about one magnetic run in fifty ended in another state."}, "notes": ["A learned potential took the relaxation's first steps, and DFT finished it. No distortion of lower symmetry was looked for, except any that an order of spins or orbitals brings, so the crystal may be unstable against one.", "The values with spin–orbit coupling rest on a further run, with no atom moved. All the others leave it out.", "The hull is built from a list of measured and predicted phases of these elements, in the same method. Most of those were relaxed by a learned potential and then loosely by DFT, which in a few left the potential's cell as it was.", "In our tests the cohesive energies of 22 transition metals missed by 0.4 eV per atom on average, and a compound carries its elements' errors in proportion.", "The states at the Fermi level are averaged over about 0.1 eV.", "The formation energy is relative to fcc Sr (ferromagnetic in r²SCAN, unlike the real metal; the moments lower that metal by about 8 meV per Sr atom), fcc Pt and hcp Zn.", "Our list of phases has no other structure of this formula, so none was compared."], "structure": {"cell": {"a": 5.802, "c": 6.034}, "sites": [["Sr", "2d", "1/3", "2/3", 0.1443], ["Pt", "1a", 0, 0, 0], ["Zn", "6i", 0.171, 0.829, 0.6623]], "relaxed_in": "r²SCAN", "before_relaxation": {"source": "a calculated one from the Alexandria database", "space_group": "P-3m1", "cell": {"a": 5.936, "c": 5.994}, "sites": [["Sr", "2d", "1/3", "2/3", 0.1496], ["Pt", "1a", 0, 0, 0], ["Zn", "6i", 0.172, 0.828, 0.664]]}}, "values": {"formation_energy_eV_per_atom": -0.353, "energy_above_hull_meV_per_atom": 80, "cohesive_energy_eV_per_atom": 2.36, "band_gap_eV": 0.0, "states_at_fermi_level_per_eV_per_atom": 0.38, "unenhanced_sommerfeld_coefficient_mJ_per_K2_per_mol_of_atoms": 0.9, "density_g_per_cm3": 7.2, "volume_Å3_per_atom": 19.55, "magnetic_order": "none", "formation_energy_with_spin_orbit_eV_per_atom": -0.347, "band_gap_with_spin_orbit_eV": 0.0, "states_at_fermi_level_with_spin_orbit_per_eV_per_atom": 0.38, "dimensions_of_bonding": 3, "is_polar": false, "nearest_neighbours_Å": {"Zn–Zn": 2.61, "Pt–Zn": 2.67, "Sr–Zn": 3.13}, "neighbours": {"Sr": "12 Zn (6 at 3.13, 3 at 3.33 and 3 at 3.53 Å), 3 Pt at 3.46 Å and 3 Sr at 3.78 Å", "Pt": "6 Zn at 2.67 Å and 6 Sr at 3.46 Å [icosahedron]", "Zn": "6 Zn (2 at 2.61, 2 at 2.83 and 2 at 2.98 Å), 1 Pt at 2.67 Å and 4 Sr (2 at 3.13, 1 at 3.33 and 1 at 3.53 Å)"}, "lowest_mixture_of_other_formulas": [{"formula": "SrZn5", "space_group": "Pnma", "share_of_atoms": 0.667, "formation_energy_eV_per_atom": -0.26, "structure_is_from": "the Materials Project"}, {"formula": "SrPtZn", "space_group": "P6_3/mmc", "share_of_atoms": 0.333, "formation_energy_eV_per_atom": -0.778, "structure_is_from": "Alexandria"}], "energy_above_that_mixture_meV_per_atom": 80}, "notes_on_the_results": {"notes": ["No lower state came from starting with parallel spins."]}, "run_times": {"relaxation_and_ground_state": ["The learned potential PET-MAD, first guess at the structure, which DFT may not use (9 atoms): 13 s on 4 vCPUs (AMD EPYC).", "r²SCAN single point, 5 runs (9 atoms): from 9 s (180 k-points, light settings) to 21 s (600 k-points) on 4 vCPUs (AMD EPYC), summing to 72 s.", "r²SCAN relaxation (9 atoms, 288 k-points, 6 steps): 10 s on 16 vCPUs (AMD EPYC).", "r²SCAN single point with band energies (9 atoms, 336 k-points, bands at 189 k-points): 11 s on 16 vCPUs (AMD EPYC).", "r²SCAN single point with density of states (9 atoms, 5×5×5 k-mesh, 10×10×10 k-mesh for the density of states): 12 s on 4 vCPUs (AMD EPYC).", "r²SCAN+SOC single point with density of states (9 atoms, 5×5×5 k-mesh, 10×10×10 k-mesh for the density of states): 17 s on 16 vCPUs (AMD EPYC).", "Together these used 17 vCPU-minutes."]}}